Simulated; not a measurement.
{"subject": "A step of wet etching: the Ge–Ge bond of GeH₂(GeH₃)–GeH₃, attacked in water by peracetic acid, as an oxidant, with 3 further water molecules", "context": "The cluster is a free molecule that stands for one site of germanium, with no lattice to hold it. The etchant is met in mixtures of HF, H₂O₂ and acetic acid. Clusters and etchants are crossed systematically, so this needn't be a workable etch, and one step's rate isn't a film's etch rate.", "cluster_smiles": "[GeH3][GeH2:1][GeH3:2]", "etchant_smiles": "[OH:3][O:4]C(C)=O", "numbered_atoms": "1 is the centre, 2 leaves it, and 3 or an atom like it attacks, and parts from 4. Protons on N, O, S and halogens are free to move, so the names are of the starting forms.", "total_charge": 0, "method": {"search": "A learned potential (OrbMol-v2), with a correction for the solvent that we fitted to DFT, searched at random for the complexes, intermediates and saddles, with protons passing directly or by way of the other molecules. It kept only paths on which the named etchant breaks the named bond, though a water may bind the centre too, and which leave the cluster's other bonds whole. So an attack by another of the molecules, on another bond or on a capping group may be faster. Most of that search ran on a quicker network that we taught to copy the potential, which then refined the lowest. A further search sought only a 1,2-shift, in which the oxidant's O binds one end of the bond, and the other end moves on to it as the oxidant splits. All structures are closed shells, so no path by way of radicals, or of the solid's own electrons and holes, was searched.", "structures_and_vibrations": "B3LYP-D4 in PySCF, in a C-PCM continuum of water with SMD's radii (but at least 2 Å for metals), then converged the lowest candidates, followed each saddle downhill to both its ends by relaxations in short steps, and gave the vibrations, by differences of its forces. Its basis is def2-SVP on H to F, and def2-TZVP on heavier atoms without the main groups' f functions, with diffuse functions on N, chalcogens and halogens. Every structure, vibration and energy here is from DFT or beyond. ", "energies": "Final energies are single points by PySCF, in the def2-TZVPD basis with density fitting, in SMD's continuum of water at 25 °C, with SMD18's radii for Br and I and at least 2 Å for each metal. Elements past Kr have def2's scalar-relativistic core potentials, and there is no other relativity, no spin–orbit coupling and no counterpoise correction. The second continuum is C-PCM, with 1.2 times the van der Waals radii (1.32 Å for H, and at least 2.4 Å for metals) and no surface tensions. The values in a vacuum are on the same structures. There most ions with two or more negative charges don't bind their last electrons, which only the basis holds in. CCSD(T) is a composite estimate of its basis limit in a vacuum, with ωB97M-V's solvation energy added: Hartree–Fock in quadruple zeta, MP2's correlation extrapolated from triple and quadruple zeta (both by PySCF), and Psi4's DLPNO-CCSD(T) less its local MP2 in triple zeta, with its normal cut-offs, but for a tight one on pairs and looser ones on triples. The bases are jun-cc-pV(n+d)Z for H, B to F and Al to Cl, cc-pwCVnZ for the d block, and aug-cc-pwCVnZ less its highest diffuse shell for the heavier p block, with core potentials from Cu on. The d block's outer cores and the heavier p block's d shells are correlated, and other cores are frozen. On 14 small reactions of ours, the local approximation was 0.014 eV (0.6% of their mean size) from canonical CCSD(T) on average, and at most 0.04 eV (3%), and bound every complex a little too weakly.", "charges_and_bond_orders": "Charges, Wiberg's bond orders (both in intrinsic atomic orbitals) and frontier levels are ωB97M-V's in SMD. Atoms are numbered by their lines in that point's own structure, and angles are in degrees.", "free_energies": "A free energy adds to each method's energy the zero-point and thermal terms of a rigid rotor and harmonic oscillator, with Grimme's free-rotor entropy for soft modes, at 1 mol/L. Each state is the lowest arrangement that was found for it, with no symmetry number or entropy of conformers, so values are for one bond. Changes of conformer and of hydrogen bonds, the moves of protons away from an intermediate's centre or within the reactants' and products' complexes, and a metal's uptake of water are all taken to be fast.", "barriers_and_rates": "The barrier is the largest rise in free energy along the path, from the separate reactants, their complex, or any intermediate that is reached before that rise's top. B3LYP-D4, with estimated thermal terms, judges which minima off the path are so reached. But where such a minimum seemed deep enough to raise the barrier, and its way in lay within about 30 kJ/mol of that top, ωB97M-V at 25 °C settles it for all methods. Every method's barrier is along the path that is lowest by ωB97M-V, which needn't be its own lowest. Rates are Eyring's, with no tunnelling or recrossing. The continuum is that of pure water at 25 °C at every temperature, which is a rough stand-in for a hot or concentrated bath, and its own entropy is counted in the energy. Bringing molecules together costs a gas's entropy here, so a barrier from the separate reactants probably grows too fast with temperature, by roughly 15 kJ/mol in 100 K, and these rates give no reliable activation energy."}, "known_errors": "These calculations missed their check against measurements, in every method. On 31 measured rates of molecules in water, ωB97M-V's barriers are 13 kJ/mol (17%) off on average, which is over a hundredfold in rate. It orders 49 of 53 clearly different pairs of molecules' rates rightly, but its differences are about as far off as the measured ones are large. Against 19 etch rates of Si, Ge and their compounds, each taken as one site's barrier, it's 27 kJ/mol (30%) off, and orders only 16 of 21 clear pairs rightly, so it doesn't predict selectivities. Its 22 activation energies are 30 kJ/mol (51%) too low on average. No molecule tested an oxidation, fluoride's attack on Si, or any bond of Si or Ge but Si–O, and nothing tested HfO₂, ZrO₂, a low-k film or any III–V compound but AlN. For bonds of Ge, ωB97M-V rightly makes SiGe slower than Si in TMAH, but with a barrier 40 kJ/mol (46%) too high. That of Ge in H₂O₂ is 57 (83%) too high, which wrongly makes it slower than Si there, though it really etches far faster. In our oxidations by peroxides, ωB97M-V is on average 14 kJ/mol (about 12% of the barrier) above CCSD(T) at 100 highest saddles whose O–O is over 1.7 Å, by up to 49, but on average level with it at 292 shorter ones. So a barrier with a long O–O is probably too high, and its choice between two mechanisms with unlike O–O lengths is unreliable. The products' complex is the lowest oxidised form that was found, which may lie further steps beyond the last saddle. In our own tests, three new searches in place of the one, with an earlier and less thorough way of following them up, moved 102 barriers by 4 kJ/mol (6%) on average, 13 of them by over 10, and by at most 26. Converging and vibrating the structures again in a triple-zeta basis on every atom moved 21 smaller cases' barriers by 1.2 kJ/mol (1.4%) on average, and by at most 4. The forces leave out the grid's response. Adding it, on a finer grid, moved 34 structures' free energies by 0.3 kJ/mol on average (0.4% of a typical barrier), and by at most 3.", "separate_reactants": {"about": "The zero of every level is the cluster alone at 1 mol/L, and the etchant together with its waters at 1 mol/L, each in the continuum.", "cluster": {"centre": "Ge2", "centre's_charge": 0.15, "centre's_neighbours": [{"atoms": "Ge2–Ge3", "group": "GeH₃, which leaves", "length_ang": 2.437, "bond_order": 0.99, "charge": 0.28}, {"atoms": "Ge2–Ge1", "group": "GeH₃", "length_ang": 2.437, "bond_order": 0.99, "charge": 0.28, "angle_from_the_leaving_atom": 111}, {"atoms": "Ge2–H7", "group": "H", "length_ang": 1.546, "bond_order": 0.97, "charge": -0.08, "angle_from_the_leaving_atom": 110}, {"atoms": "Ge2–H8", "group": "H", "length_ang": 1.546, "bond_order": 0.97, "charge": -0.08, "angle_from_the_leaving_atom": 110}], "highest_filled_eV": -9.348, "lowest_empty_eV": 1.337}, "etchant_with_its_waters": {"molecules": "C₂H₄O₃ + 3 H₂O", "highest_filled_eV": -11.032}}, "mechanism": "oxidation in one step", "lowest_path_found": [{"point": "the reactants' complex", "molecules": "C₂H₄O₃ + Ge₃H₈ + 3 H₂O", "free_energy_at_25_C_kJ_per_mol": {"ωB97M-V": 21.1, "PBE0-D3(BJ)": 20.3, "r²SCAN-D4": 22.4, "LC-ωPBE-D3(BJ)": 18.9, "ωB97M-V in C-PCM": 40.5}, "energy_without_thermal_terms_by_ωB97M-V_kJ_per_mol": -33.4, "centre": "Ge2", "centre's_charge": 0.14, "centre's_neighbours": [{"atoms": "Ge2–Ge3", "group": "GeH₃, which leaves", "length_ang": 2.435, "bond_order": 1.0, "charge": 0.27}, {"atoms": "Ge2–Ge1", "group": "GeH₃", "length_ang": 2.438, "bond_order": 0.99, "charge": 0.27, "angle_from_the_leaving_atom": 111}, {"atoms": "Ge2–H15", "group": "H", "length_ang": 1.547, "bond_order": 0.97, "charge": -0.07, "angle_from_the_leaving_atom": 109}, {"atoms": "Ge2–H16", "group": "H", "length_ang": 1.54, "bond_order": 0.96, "charge": -0.08, "angle_from_the_leaving_atom": 111}]}, {"point": "saddle 1", "what": "Between the two ends of its descents, Ge2–O4 forms, Ge3–O4 forms, Ge2–Ge3 breaks, O4–O5 breaks and H25 moves from O4 to O11.", "unstable_mode_per_cm": "517i", "that_mode_mostly_changes": ["O4–O5", "Ge2–O4", "Ge3–O4"], "free_energy_at_25_C_kJ_per_mol": {"ωB97M-V": 146.5, "PBE0-D3(BJ)": 124.6, "r²SCAN-D4": 87.1, "LC-ωPBE-D3(BJ)": 172.4, "ωB97M-V in C-PCM": 161.0}, "energy_without_thermal_terms_by_ωB97M-V_kJ_per_mol": 98.6, "centre": "Ge2", "centre's_charge": 0.24, "centre's_neighbours": [{"atoms": "Ge2–Ge3", "group": "GeH₃(O), which leaves", "length_ang": 2.575, "bond_order": 0.73, "charge": 0.37}, {"atoms": "Ge2–Ge1", "group": "GeH₃", "length_ang": 2.465, "bond_order": 0.92, "charge": 0.26, "angle_from_the_leaving_atom": 96}, {"atoms": "Ge2–O4", "group": "OH(Ge)(O)", "length_ang": 2.397, "bond_order": 0.23, "charge": -0.41, "hydrogen_bonds_accepted": 0, "angle_from_the_leaving_atom": 59}, {"atoms": "Ge2–H15", "group": "H", "length_ang": 1.539, "bond_order": 0.96, "charge": -0.07, "angle_from_the_leaving_atom": 110}, {"atoms": "Ge2–H16", "group": "H", "length_ang": 1.536, "bond_order": 0.96, "charge": -0.07, "angle_from_the_leaving_atom": 123}], "other_changing_bonds": [{"atoms": "Ge3–O4", "length_ang": 2.448, "bond_order": 0.2}, {"atoms": "O4–O5", "length_ang": 1.759, "bond_order": 0.63}, {"atoms": "O4–H25", "length_ang": 1.026, "bond_order": 0.66}], "other_imaginary_modes_counted_as_real_per_cm": ["46i"]}, {"point": "the products' complex", "molecules": "Ge₃H₈O + C₂H₄O₂ + 3 H₂O", "free_energy_at_25_C_kJ_per_mol": {"ωB97M-V": -330.9, "PBE0-D3(BJ)": -316.3, "r²SCAN-D4": -320.5, "LC-ωPBE-D3(BJ)": -330.7, "ωB97M-V in C-PCM": -311.4}, "energy_without_thermal_terms_by_ωB97M-V_kJ_per_mol": -393.7, "centre": "Ge2", "centre's_charge": 0.67, "centre's_neighbours": [{"atoms": "Ge2–Ge3", "group": "GeH₃(O), which leaves", "length_ang": 3.248, "bond_order": 0, "charge": 0.8}, {"atoms": "Ge2–Ge1", "group": "GeH₃", "length_ang": 2.432, "bond_order": 0.98, "charge": 0.27}, {"atoms": "Ge2–O4", "group": "O(Ge)", "length_ang": 1.837, "bond_order": 0.71, "charge": -0.89, "hydrogen_bonds_accepted": 2}, {"atoms": "Ge2–H15", "group": "H", "length_ang": 1.544, "bond_order": 0.93, "charge": -0.1}, {"atoms": "Ge2–H16", "group": "H", "length_ang": 1.543, "bond_order": 0.94, "charge": -0.1}]}], "barrier": {"at_25_C_kJ_per_mol": {"ωB97M-V": 146.5, "PBE0-D3(BJ)": 124.6, "r²SCAN-D4": 87.1, "LC-ωPBE-D3(BJ)": 172.4, "ωB97M-V in C-PCM": 161.0}, "range_over_the_methods_kJ_per_mol": 85.3, "that_range_as_percent_of_ωB97M-V's_barrier": 58, "by_ωB97M-V_it_runs": "from the separate reactants to saddle 1", "its_parts_by_ωB97M-V_kJ_per_mol": {"energy_in_a_vacuum": 113.8, "the_continuum": -15.2, "zero_point_energy": -1.5, "thermal_enthalpy": 4.3, "minus_T_times_entropy": 45.1}, "the_same_rise_by_the_structures'_B3LYP-D4_kJ_per_mol": 116.5}, "rates": [{"celsius": 25, "barrier_by_ωB97M-V_kJ_per_mol": 146.5, "log10_of_the_rate_per_second_with_1_mol_per_L_of_etchant": {"ωB97M-V": -12.9, "PBE0-D3(BJ)": -9.0, "r²SCAN-D4": -2.5, "LC-ωPBE-D3(BJ)": -17.4, "ωB97M-V in C-PCM": -15.4}, "log10_of_the_dilute_rate_constant_from_the_separate_reactants_by_ωB97M-V_L_per_mol_s": -12.9}, {"celsius": 80, "barrier_by_ωB97M-V_kJ_per_mol": 155.5, "log10_of_the_rate_per_second_with_1_mol_per_L_of_etchant": {"ωB97M-V": -10.1, "PBE0-D3(BJ)": -6.9, "r²SCAN-D4": -1.3, "LC-ωPBE-D3(BJ)": -14.0, "ωB97M-V in C-PCM": -12.3}}], "rival_saddles": [{"between_the_same_states_as": "saddle 1", "point": "saddle 2", "what": "Between the two ends of its descents, Ge2–O4 forms, Ge3–O4 forms, Ge2–Ge3 breaks and O4–O5 breaks.", "unstable_mode_per_cm": "540i", "that_mode_mostly_changes": ["O4–O5", "Ge3–O4", "Ge2–O4"], "free_energy_at_25_C_kJ_per_mol": {"ωB97M-V": 156.9, "PBE0-D3(BJ)": 134.3, "r²SCAN-D4": 98.1, "LC-ωPBE-D3(BJ)": 183.4, "ωB97M-V in C-PCM": 168.7}, "energy_without_thermal_terms_by_ωB97M-V_kJ_per_mol": 105.4, "centre": "Ge2", "centre's_charge": 0.21, "centre's_neighbours": [{"atoms": "Ge2–Ge3", "group": "GeH₃(O), which leaves", "length_ang": 2.578, "bond_order": 0.73, "charge": 0.39}, {"atoms": "Ge2–Ge1", "group": "GeH₃", "length_ang": 2.447, "bond_order": 0.97, "charge": 0.28, "angle_from_the_leaving_atom": 101}, {"atoms": "Ge2–O4", "group": "OH(Ge)(O)", "length_ang": 2.653, "bond_order": 0.17, "charge": -0.42, "hydrogen_bonds_accepted": 0, "angle_from_the_leaving_atom": 52}, {"atoms": "Ge2–H15", "group": "H", "length_ang": 1.547, "bond_order": 0.95, "charge": -0.06, "angle_from_the_leaving_atom": 96}, {"atoms": "Ge2–H16", "group": "H", "length_ang": 1.537, "bond_order": 0.96, "charge": -0.07, "angle_from_the_leaving_atom": 127}], "other_changing_bonds": [{"atoms": "Ge3–O4", "length_ang": 2.31, "bond_order": 0.25}, {"atoms": "O4–O5", "length_ang": 1.76, "bond_order": 0.63}]}], "net_reaction": {"about": "That bond's reaction with the neutral reagent, between separate molecules in the continuum with no explicit water, each at 1 mol/L but for water, which is pure. The path's own products may differ from these, as by taking up water. Against eight measured equilibria, ωB97M-V's net reactions are 28 kJ/mol (109%) too favourable for the four in which HF replaces a borate's OH, and 6 (47%) off on average for the rest.", "smiles": "CC(=O)OO + [GeH3][GeH2][GeH3] >> CC(=O)O + [GeH3][O][GeH2][GeH3]", "free_energy_at_25_C_kJ_per_mol": {"ωB97M-V": -344.9, "PBE0-D3(BJ)": -326.2, "r²SCAN-D4": -328.3, "LC-ωPBE-D3(BJ)": -344.0, "CCSD(T)": -348.1, "ωB97M-V in C-PCM": -336.4}, "energy_without_thermal_terms_by_ωB97M-V_kJ_per_mol": -349.1}, "starts_in_the_search": 11814, "series": ["Ge–GeH₃, with H or GeH₃ on the centre, in which what changes is the number of GeH₃ groups on the centre", "Ge(GeH₃)–GeH₃, with H or OH on the centre, in which what changes is the number of OH groups on the centre", "Ge(GeH₃)–GeH₃, with H or F on the centre, in which what changes is the number of F groups on the centre", "MH₂ with two M′H₃ groups, one of which leaves, in which what changes is the elements M and M′", "GeH₂(GeH₃)–GeH₃ with each etchant"], "structures_ang": {"the separate cluster": ["Ge 0.078 -1.775 1.013", "Ge -0.942 0.286 0.205", "Ge 0.616 1.564 -1.163", "H 1.325 -1.458 1.865", "H -0.905 -2.591 1.881", "H 0.518 -2.656 -0.175", "H -2.202 -0.053 -0.624", "H -1.400 1.145 1.406", "H -0.028 2.865 -1.689", "H 1.074 0.728 -2.376", "H 1.867 1.945 -0.344"], "the reactants' complex": ["Ge -0.839 -3.449 0.607", "Ge -0.505 -1.254 1.614", "Ge 1.851 -0.639 1.640", "O -1.253 2.072 -1.843", "O -1.516 2.326 -0.461", "C -0.396 2.475 0.279", "C -0.739 2.800 1.700", "O 0.727 2.368 -0.169", "O 1.832 1.189 -2.443", "O -1.744 -0.486 -2.042", "O 0.811 -1.337 -2.243", "H 0.070 -3.643 -0.623", "H -2.303 -3.642 0.156", "H -0.499 -4.558 1.625", "H -1.032 -1.289 3.068", "H -1.337 -0.199 0.860", "H 2.656 -1.713 2.404", "H 2.080 0.717 2.339", "H 2.415 -0.553 0.208", "H -0.828 -0.874 -2.091", "H -1.816 2.736 1.890", "H -0.383 3.821 1.912", "H -0.193 2.103 2.352", "H 2.778 1.253 -2.243", "H 1.086 -1.700 -1.387", "H 1.385 1.649 -1.699", "H -2.100 -0.796 -1.194", "H 1.255 -0.454 -2.303", "H -1.466 1.079 -1.913"], "saddle 1": ["Ge 2.166 1.634 -2.985", "Ge 1.465 0.463 -0.933", "Ge 0.564 2.559 0.261", "O 0.258 0.291 1.131", "O -0.232 -0.602 2.565", "C 0.026 -1.877 2.467", "C -0.232 -2.622 3.761", "O 0.437 -2.447 1.455", "O -1.502 -2.709 -0.575", "O -1.948 1.563 -2.260", "O -2.078 -0.063 0.005", "H 0.919 2.215 -3.686", "H 3.126 2.793 -2.651", "H 2.869 0.655 -3.952", "H 2.700 -0.086 -0.198", "H 0.551 -0.684 -1.389", "H 0.871 3.583 -0.866", "H -0.922 2.701 0.614", "H 1.477 2.852 1.461", "H -0.747 -2.682 0.050", "H 0.743 -2.955 4.154", "H -0.836 -3.512 3.536", "H -0.733 -2.000 4.513", "H -1.095 -2.790 -1.451", "H -0.667 0.175 0.703", "H -1.982 -0.996 -0.299", "H -2.043 0.486 -0.813", "H -2.092 2.475 -1.962", "H -1.062 1.580 -2.656"], "the products' complex": ["Ge 3.666 0.532 -1.258", "Ge 3.043 -0.384 0.907", "Ge 0.193 -1.193 2.240", "O 1.210 -0.511 0.881", "O -2.440 1.067 0.749", "C -3.052 0.073 0.139", "C -4.385 -0.275 0.740", "O -2.572 -0.526 -0.823", "O 0.228 1.245 -2.743", "O -0.075 1.747 -0.018", "O 0.044 -1.214 -1.538", "H 5.203 0.601 -1.351", "H 3.087 1.949 -1.419", "H 3.131 -0.369 -2.384", "H 3.394 0.523 2.106", "H 3.561 -1.814 1.169", "H 1.056 -2.245 2.957", "H -1.035 -1.799 1.553", "H -0.166 -0.016 3.161", "H -0.882 -1.001 -1.289", "H -4.976 0.636 0.913", "H -4.931 -0.971 0.093", "H -4.210 -0.748 1.720", "H 0.252 0.303 -2.440", "H 1.133 1.441 -3.030", "H 0.464 0.987 0.312", "H 0.030 1.706 -0.998", "H -1.516 1.288 0.361", "H 0.545 -1.032 -0.710"], "saddle 2": ["Ge 2.283 2.973 0.833", "Ge 2.753 0.906 -0.389", "Ge 1.721 -0.842 1.201", "O 0.786 -0.796 -0.911", "O -0.364 -1.581 -1.986", "C -1.286 -2.240 -1.340", "C -2.229 -2.978 -2.269", "O -1.408 -2.284 -0.116", "O -1.371 1.905 1.500", "O -0.635 1.416 -1.055", "O -2.502 -0.570 1.803", "H 1.277 3.819 0.030", "H 3.576 3.786 1.043", "H 1.672 2.641 2.208", "H 4.212 0.414 -0.238", "H 2.467 1.079 -1.889", "H 2.013 -2.321 0.917", "H 0.338 -0.593 1.807", "H 2.760 -0.363 2.267", "H -2.124 -1.152 1.108", "H -3.254 -2.645 -2.046", "H -2.000 -2.807 -3.328", "H -2.159 -4.053 -2.042", "H -1.775 1.018 1.679", "H -0.564 1.931 2.038", "H -0.886 1.664 -0.125", "H -0.101 2.158 -1.379", "H 0.258 0.075 -0.952", "H -3.456 -0.560 1.629"]}, "run_times": ["search by a learned potential (OrbMol-v2) plus a model of solvation, 3 runs (29 atoms): 457 to 764 s each on 32 vCPUs (AMD EPYC).", "convergence of saddles, with the descents to their ends, by B3LYP-D4 in C-PCM water, in PySCF, 3 runs (29 atoms): 1,103 to 1,778 s each on 16 vCPUs (AMD EPYC).", "relaxation of the lowest candidates by B3LYP-D4 in C-PCM water, in PySCF, 2 runs (29 atoms): 584 to 713 s each on 16 vCPUs (AMD EPYC).", "vibrations by B3LYP-D4 in C-PCM water, in PySCF, 5 runs (29 atoms): 731 to 982 s each on 32 vCPUs (AMD EPYC, Intel Xeon).", "def2-TZVPD single points in PySCF, in four functionals in SMD water, and in ωB97M-V also in C-PCM and a vacuum, 5 runs (29 atoms): 632 to 998 s each on 8 vCPUs (AMD EPYC, Intel Xeon).", "search by a learned potential (OrbMol-v2) plus a model of solvation, 4 runs (11 to 18 atoms): 83 to 634 s each on 16 vCPUs (AMD EPYC).", "relaxation of the lowest candidates by B3LYP-D4 in C-PCM water, in PySCF, 5 runs (8 to 18 atoms): 30 to 246 s each on 4 vCPUs (AMD EPYC, Intel Xeon).", "vibrations by B3LYP-D4 in C-PCM water, in PySCF, 3 runs (8 to 11 atoms): 50 to 227 s each on 4 vCPUs (AMD EPYC).", "vibrations by B3LYP-D4 in C-PCM water, in PySCF, 2 runs (12 to 18 atoms): 108 to 214 s each on 16 vCPUs (AMD EPYC, Intel Xeon).", "search by a learned potential (OrbMol-v2) plus a model of solvation, 2 runs (8 to 9 atoms): 22 to 279 s each on 4 vCPUs (AMD EPYC).", "def2-TZVPD single points in PySCF, in four functionals in SMD water, and in ωB97M-V also in C-PCM and a vacuum, 5 runs (8 to 18 atoms): 44 to 325 s each on 4 vCPUs (AMD EPYC)."]}